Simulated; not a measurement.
{"formula": "La3ONSe2", "space_group": "C2/m", "property": "Seebeck coefficient against doping and temperature", "of": {"carriers": "electrons"}, "method": {"name": "Boltzmann equation at a constant relaxation time, on HSE06's bands with spin–orbit coupling, as our own script fitted them to its levels and r²SCAN's", "program": "The DFT code and BoltzTraP2 26.3.1", "known_error": "In our only tests with gaps over 1 eV in r²SCAN, on three oxides and TiCoSb, whose gaps reach 2.2 eV, it fell short of all 14 measured coefficients, typically by a third. Our checks add no k-points between the lines that a note describes, so a value can occasionally be off by several times what they show, above all where many bands cross near an edge, as in a supercell."}, "notes": ["Each mass is that of one parabolic band with as many electrons and the same conductivity or Seebeck coefficient.", "The values without an axis are for grains of all orientations side by side. In so low a symmetry the axes are the conductivity's principal ones, which are found anew at each doping and temperature.", "While one sign of carrier conducts, the coefficient depends on how the relaxation time changes with energy, and not on its length. The second set of values has scattering in proportion to the density of states, which in doped crystals missed measurements by more, nearly always falling short, and sometimes had the wrong sign.", "Doping only moves the Fermi level in the static crystal's bands, which is crude at 10²¹ per cm³. Phonon drag and polarons are left out, and whether the crystal can be so doped or so heated isn't calculated.", "The remaining notes are on the crystal's structure and ground state.", "The gap in r²SCAN is typically 20 to 30% too narrow, by our tests."], "caution": "Some of these results are doubtful; see the notes after them.", "values": {"net_doping_per_cm3": [1e+18, 1e+19, 1e+20, 1e+21], "seebeck_coefficient_microvolt_per_K": {"300 K": [-495, -300, -129, -55], "600 K": [-607, -410, -225, -97], "900 K": [-678, -480, -288, -128]}, "seebeck_coefficient_with_scattering_by_density_of_states_microvolt_per_K": {"300 K": [-439, -244, -74, -13], "600 K": [-527, -329, -142, -39], "900 K": [-590, -393, -202, -73]}, "seebeck_coefficient_by_axis_microvolt_per_K": {"best conducting": {"300 K": [-501, -306, -137, -50], "600 K": [-614, -417, -231, -90], "900 K": [-679, -481, -288, -121]}, "second": {"300 K": [-483, -288, -115, -70], "600 K": [-588, -391, -206, -108], "900 K": [-668, -470, -280, -138]}, "third": {"300 K": [-483, -287, -104, -90], "600 K": [-586, -389, -208, -135], "900 K": [-681, -484, -297, -160]}}, "conductivity_over_relaxation_time_1e18_per_ohm_m_s": {"300 K": [0.034, 0.34, 3.2, 20], "600 K": [0.029, 0.29, 2.7, 20], "900 K": [0.024, 0.24, 2.3, 18]}, "conductivity_over_relaxation_time_by_axis_1e18_per_ohm_m_s": {"best conducting": {"300 K": [0.07, 0.7, 6.8, 49], "600 K": [0.063, 0.62, 6.0, 45], "900 K": [0.053, 0.53, 5.1, 41]}, "second": {"300 K": [0.018, 0.18, 1.6, 7.0], "600 K": [0.013, 0.13, 1.2, 7.5], "900 K": [0.01, 0.1, 0.98, 7.5]}, "third": {"300 K": [0.015, 0.14, 1.2, 5.3], "600 K": [0.01, 0.1, 0.91, 6.2], "900 K": [0.0082, 0.082, 0.78, 6.7]}}, "fermi_level_above_the_conduction_band_bottom_eV": {"300 K": [-0.08, -0.02, 0.07, 0.24], "600 K": [-0.23, -0.11, 0.02, 0.22], "900 K": [-0.41, -0.23, -0.04, 0.2]}, "conductivity_mass_in_electron_masses": {"300 K": [0.82, 0.82, 0.87, 1.4], "600 K": [0.98, 0.99, 1.0, 1.4], "900 K": [1.2, 1.2, 1.2, 1.5]}, "seebeck_mass_in_electron_masses": {"300 K": [1.0, 1.0, 1.1, 1.9], "600 K": [1.2, 1.2, 1.3, 1.7], "900 K": [1.4, 1.4, 1.4, 1.6]}, "highest_power_factor_over_relaxation_time_1e10_W_per_m_K2_s": {"300 K": 6.2, "600 K": 19, "900 K": 31}, "doping_at_that_power_factor_per_cm3": {"300 K": 1e+21, "600 K": 8e+20, "900 K": 7e+20}, "seebeck_coefficient_at_that_power_factor_microvolt_per_K": {"300 K": -55, "600 K": -109, "900 K": -147}, "with_a_coefficient_of_at_least_100_microvolt_per_K": {"highest_power_factor_over_relaxation_time_1e10_W_per_m_K2_s": {"300 K": 5.4}, "doping_at_that_power_factor_per_cm3": {"300 K": 1e+20}, "seebeck_coefficient_at_that_power_factor_microvolt_per_K": {"300 K": -122}}, "gap_of_these_bands_eV": 2.68}, "structure": {"cell": {"a": 16.218, "b": 4.165, "c": 10.097, "beta": 94.52}, "sites": [["La", "4i", 0.0327, 0, 0.2713], ["La", "4i", 0.2044, 0, 0.6738], ["La", "4i", 0.388, 0, 0.047], ["O", "4i", 0.4721, 0, 0.8539], ["N", "4i", 0.1047, 0, 0.8165], ["Se", "4i", 0.206, 0, 0.1553], ["Se", "4i", 0.3784, 0, 0.5126]], "relaxed_in": "r²SCAN", "starting_structure": "a calculated one, made by putting other elements into a structure from the Materials Project or the Crystallography Open Database and relaxing it with the learned potential PET-OMat"}, "ground_state": {"method": "r²SCAN", "program": "dft", "energy_above_hull_meV_per_atom": 6, "magnetic_order": "none"}, "notes_on_the_results": {"notes": ["The bands are r²SCAN's, corrected by a fit to HSE06's own levels at 48 k-points. Near the edges the fit misses a point that is left out of it by about 8 meV, on average.", "The bands have a gap of 2.68 eV, against a gap of 2.17 eV in r²SCAN with spin–orbit coupling. HSE06 places f bands only roughly, so these results would be unreliable if the narrow f bands of La lay near a band edge, which this calculation doesn't tell.", "Within 0.3 eV of their bottom, the conduction bands have minima at the zone-boundary point k = (1, 0, 0) (one valley) and at a point near k = (0.99, 0.41, 0) (2 valleys, 0.20 eV higher). Here k is in the reciprocal axes of the conventional cell. Valleys with a barrier of under 15 meV between them count as one. Where two bands cross, the interpolation can make the crossing look like a valley.", "The sums count the calculated bands' states within 1.2 eV of the band edges, with BoltzTraP2's limit on the Fermi function's argument (fd._FD_XMAX) set to 60. For the second set, our script finds the mean squared velocity at each energy in bins of 0.005 meV, on up to eight randomly shifted k-meshes.", "BoltzTraP2 interpolated the bands from 490 k-points that symmetry leaves distinct, and misses further points near the edges by about 2 meV. The crystal's lattice planes lie up to 10.1 Å apart, so each k-point near a band edge was put on a line of 12 across the zone, at right angles to those planes. As a check, the sums were repeated with lines of half as many, and with a Fourier series that is smoother from one line to the next, each time with other random shifts. That changes the given tables of Seebeck coefficients and conductivities by 1% or less, with a coefficient's size taken as at least 86 μV/K and at most 500.", "The highest power factor is sought among the dopings of 10¹⁷ to 10²¹ per cm³ that give the coefficient the carriers' own sign, and leave the Fermi level within 0.5 eV of the gap. At 300 K it is still rising at one of those limits. At 300 K its coefficient is under 100 μV/K in size, so the carriers' own conduction of heat would leave a poor thermoelectric."]}, "run_times": {"this_property": ["r²SCAN+SOC single point with band energies, 7 runs (14 atoms, 36 k-points): from 17 s (bands at 6 k-points) to 1.7 min (bands at 72 k-points) on 16 vCPUs, summing to 4.5 min.", "Gaussian-process model of a hybrid's correction to the bands, 4 runs: 2 to 4 s each on 4 vCPUs (Intel Xeon), summing to 10 s.", "HSE06+SOC single point with band energies, 3 runs (14 atoms, 10 k-points, light settings): from 2.2 min (bands at 12 k-points) to 3.2 min (bands at 18 k-points) on 16 vCPUs, summing to 7.9 min.", "r²SCAN+SOC single point with band energies, 4 runs (14 atoms, 36 k-points): from 1.8 min (bands at 73 k-points) to 8.1 min (bands at 74 k-points) on 16 vCPUs (Intel Xeon), summing to 20 min.", "BoltzTraP2, band interpolation and Boltzmann transport, 3 runs (14 atoms, 13 bands): from 11 s (289 irreducible k-points) to 14 s (490 irreducible k-points) on 4 vCPUs (AMD EPYC), summing to 37 s.", "BoltzTraP2, band interpolation and search for valleys (14 atoms, 13 bands, 202 irreducible k-points): 3 s on 4 vCPUs (AMD EPYC).", "Together these used 8.7 vCPU-hours."]}}